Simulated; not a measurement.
{"formula": "NaLaGa4S8", "space_group": "Fddd", "property": "band gap under pressure", "method": {"name": "r²SCAN, from cells of slightly less and more volume with the shape and atoms relaxed, at 0 K", "program": "dft", "known_error": "In our tests of r²SCAN on nine mostly stiff crystals without moments, the gap's dE/d ln V was on average 1.0 eV from the measured one and its dE/dP 7 meV per GPa, though a soft crystal's error per GPa can be many times that."}, "notes": ["The remaining notes are on the crystal's structure and ground state.", "The gap in r²SCAN is typically 20 to 30% too narrow, by our tests."], "caution": "Some of these results are doubtful; see the notes after them.", "values": {"gap_slope_with_pressure_meV_per_GPa": 9.2, "gap_slope_with_log_volume_eV": -0.36, "least_direct_gap_slope_with_log_volume_eV": -0.36, "hydrostatic_bulk_modulus_GPa": 39.1}, "structure": {"origin_choice": 2, "cell": {"a": 12.205, "b": 20.365, "c": 20.518}, "sites": [["Na", "16g", 0.125, 0.125, 0.3719], ["La", "8a", 0.125, 0.125, 0.125], ["La", "8b", 0.125, 0.125, 0.625], ["Ga", "32h", 0.0855, 0.3047, 0.2501], ["Ga", "32h", 0.1244, 0.2612, 0.7522], ["S", "32h", 0.0034, 0.3438, 0.4974], ["S", "32h", 0.0022, 0.0016, 0.0838], ["S", "32h", 0.0042, 0.0019, 0.5834], ["S", "32h", 0.0149, 0.0802, 0.751]], "relaxed_in": "r²SCAN", "starting_structure": "a calculated one from the Materials Project"}, "ground_state": {"method": "r²SCAN", "program": "dft", "energy_above_hull_meV_per_atom": 0, "band_gap_eV": 2.57, "magnetic_order": "none"}, "notes_on_the_results": {"notes": ["With 2% less and more volume (steps of 0.02 in ln V), and the shape and atoms relaxed, the pressure changes by +0.82 and −0.74 GPa, which is a bulk modulus of 39.1 GPa. Each 1% of volume changes a by 0.22%, b by 0.27% and c by 0.51%.", "The r²SCAN gap changes by +6 meV when squeezed and by −8 meV when stretched, so dE/d ln V is −0.36 eV and dE/dP is 9.2 meV per GPa.", "The gap stays direct, so the least direct gap has nearly the same slope.", "A slope of under 1 eV in the volume is within the method's error, so even its sign is unsure."]}, "run_times": {"this_property": ["r²SCAN relaxation in a fixed cell, 6 runs (56 atoms, 32 k-points): from 47 s (3 steps) to 87 s (4 steps) on 16 vCPUs (Intel Xeon), summing to 6.4 min.", "r²SCAN single point with band energies, 3 runs (56 atoms, 2×2×2 k-mesh, bands at 13 k-points): 20 to 31 s each on 16 vCPUs (Intel Xeon), summing to 72 s.", "Together these used 2.0 vCPU-hours."]}}